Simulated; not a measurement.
{"series": "Knocking Mg, kicked with one shared ligand, off bare MgO(100), along the normal, after a modification (8 in the cell, or 5.7 per nm²)", "what_changes": "the modifier, and with it the site", "about": "These values are gathered from the members' own records, and the series may have further members that aren't given here. A pair of members is compared in the methods that have both. The methods disagree on it if two put it in opposite orders, each by more than any stated margin, and it's otherwise too close to tell if one is within that margin. Signs are counted likewise. A percentage is null where the mean size is within the margin. Agreement between methods doesn't show that they're right.", "quantities": [{"quantity": "the least kick that takes it off, in eV", "methods_and_checks": ["Molecular dynamics in r²SCAN in VASP, on few k-points, with each threshold found to within 3%. Where surfaces are compared, each has one site, chosen for its few bonds to the host, and beside a foreign atom if any is. It needn't be the easiest site. A group's atoms all get the same velocity, and the threshold for a recoil of just one of them could be quite different. A sample was searched again in other functionals. Three thresholds in r²SCAN were checked against electron-beam damage. A threshold's largest part is the energy to free an atom, which was checked by 24 elements' cohesive energies, without zero-point or spin–orbit terms. In r²SCAN those are a mean of 0.36 eV (6%) off, and the differences between elements 0.51 eV (25%), of which 94% have the right sign. The three thresholds meet the marks that were set beforehand, and those differences miss theirs, of 20%. Neither check has a surface of this sort, so it's unchecked."], "members": [{"member": "O replaced by 2 Cl: MgCl from atom 94, with 6 bonds to Cl and Mg", "note": "MgCl₂ leaves.", "r²SCAN": 7.74}, {"member": "O replaced by 2 F: MgF from atom 42, with 6 bonds to F, Mg and O", "r²SCAN": 16.4}]}, {"quantity": "the frozen removal energy, in eV", "methods_and_checks": ["In VASP, on few k-points. The energy to take the kicked atoms far away with every atom frozen, theirs and the slab's, as single points on the r²SCAN structure. The slab and the free atoms are each neutral, and each the lowest that a few starting spins led to. The other methods start from r²SCAN's electronic states, and only rVV10 has long-range dispersion. Nothing relaxes, so it's more than a desorption energy. It can't be measured."], "members": [{"member": "O replaced by 2 Cl: MgCl from atom 94, with 6 bonds to Cl and Mg", "r²SCAN": 7.54, "r²SCAN+rVV10": 7.79, "PBEsol": 7.16, "RPBE": 6.21, "HSE06": 7.68}, {"member": "O replaced by 2 F: MgF from atom 42, with 6 bonds to F, Mg and O", "r²SCAN": 10.09, "r²SCAN+rVV10": 10.27, "PBEsol": 9.5, "RPBE": 8.3, "HSE06": 10.1}], "agreement": {"margin": 0.1, "all methods": {"on_each_member's_sign": {"agree": 2, "disagree": 0}, "on_each_pair's_order": {"agree": 1, "disagree": 0}}, "r²SCAN+rVV10 against r²SCAN": {"on_each_member's_sign": {"agree": 2, "disagree": 0}, "on_each_pair's_order": {"agree": 1, "disagree": 0}, "mean_difference": 0.215, "mean_absolute_difference_as_percent_of_the_mean_size": 2.4, "mean_absolute_difference_in_changes_between_members_as_percent_of_their_mean_size": 2.7}, "PBEsol against r²SCAN": {"on_each_member's_sign": {"agree": 2, "disagree": 0}, "on_each_pair's_order": {"agree": 1, "disagree": 0}, "mean_difference": -0.485, "mean_absolute_difference_as_percent_of_the_mean_size": 5.5, "mean_absolute_difference_in_changes_between_members_as_percent_of_their_mean_size": 8.2}, "RPBE against r²SCAN": {"on_each_member's_sign": {"agree": 2, "disagree": 0}, "on_each_pair's_order": {"agree": 1, "disagree": 0}, "mean_difference": -1.56, "mean_absolute_difference_as_percent_of_the_mean_size": 17.7, "mean_absolute_difference_in_changes_between_members_as_percent_of_their_mean_size": 18.0}, "HSE06 against r²SCAN": {"on_each_member's_sign": {"agree": 2, "disagree": 0}, "on_each_pair's_order": {"agree": 1, "disagree": 0}, "mean_difference": 0.075, "mean_absolute_difference_as_percent_of_the_mean_size": 0.9, "mean_absolute_difference_in_changes_between_members_as_percent_of_their_mean_size": 5.1}}}]}